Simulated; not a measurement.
{"formula": "TiCr2B4", "space_group": "Immm", "property": "Bader charges", "method": {"name": "r²SCAN, with Bader's analysis of the density", "program": "our DFT code", "known_error": "In our tests on over 100 crystals, our DFT code's and VASP's mean charges of an element differed by 0.01 e in the median, and by about 0.3 e at most, in perchlorates, where our DFT code's match a calculation with all the electrons."}, "notes": ["A Bader charge is not an oxidation state: in a salt it's usually smaller, and in an alloy it also counts how the atoms share the space.", "Our own script averages the atoms' charges, and gives any maximum of the density on a bond between two like atoms of a non-metal or metalloid to those atoms.", "Electrons between the atoms, as in an electride, count as an atom's unless the density has a maximum there.", "The remaining notes are on the crystal's structure and ground state.", "r²SCAN puts the magnetic metals Cr, Fe and Co too low in energy beside many of their compounds, so one that has been made can seem unstable, most of all where that element is among its competing phases.", "r²SCAN can give a metal moments that are too large, or that the real one lacks, and can choose the wrong order."], "caution": "The crystal's structure or ground state is in some doubt; see the notes after the results.", "values": {"mean_charges_e": {"Ti": 1.54, "Cr": 0.88, "B": -0.82}, "mean_basin_volumes_Å3": {"Ti": 7.8, "Cr": 9.2, "B": 8.4}}, "structure": {"cell": {"a": 2.972, "b": 3.097, "c": 12.979}, "sites": [["Ti", "2a", 0, 0, 0], ["Cr", "4j", 0.5, 0, 0.1873], ["B", "4i", 0, 0, 0.4317], ["B", "4j", 0.5, 0, 0.3593]], "relaxed_in": "r²SCAN", "starting_structure": "a calculated one from the Alexandria database"}, "ground_state": {"method": "r²SCAN", "program": "our DFT code", "energy_above_hull_meV_per_atom": 55, "magnetic_order": "antiferromagnetic"}, "notes_on_the_results": {"notes": ["The remaining notes are on the crystal's structure and ground state.", "In its magnetic order, a distortion strains the crystal by up to 0.3%, which is averaged out in the structure that is given."]}, "run_times": {"this_property": ["Our DFT code, r²SCAN single point with Bader charges (14 atoms, 768 k-points, spin-polarised): 43 s on 16 vCPUs (AMD EPYC)."]}}